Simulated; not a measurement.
{"formula": "YRuAl11", "space_group": "C2/m", "property": "optical response and colour of a metal", "method": {"name": "r²SCAN", "program": "dft", "known_error": "In our tests on 21 metals, its reflectance near 633 nm missed the measured one by 4 percentage points in the median, but by 19 to 28 in copper, TiN and AuAl₂, and in an earlier test by 38 in VN."}, "notes": ["The spectrum is that of independent particles, without local fields or spin–orbit coupling. The free electrons' damping isn't calculated, but taken as 0.1 eV. The transitions between bands are smeared by 0.1 eV, and their lifetimes, which would smooth peaks and dips, are left out.", "A reflectance is a flat surface's at normal incidence, and the colour is that of its mirror reflection in daylight. They and ε are means over polarisations. The film is free-standing and has that mean ε, and the sunlight is AM1.5G. The sphere is far smaller than the wavelength, and a value for a range is a mean over photon energy.", "The lowest plasmon is taken as the first energy at which ε₁ rises through zero with an ε₂ under 2, or under 5 if that zero is sharp. The strongest peak of energy loss can lie far higher. Over 8 eV ε₁ often grazes zero, so the plasmon can be many eV wide, and another zero could have counted. Its energy hasn't been tested against measurement."], "values": {"unscreened_plasma_energy_of_free_electrons_eV": 5.06, "least_unscreened_plasma_energy_over_polarisations_eV": 4.08, "polarisation_of_plasmon_and_onset": "in the direction in which the crystal conducts best", "lowest_plasmon_eV": 16.26, "interband_onset_eV": null, "reflectance_percent": {"450 nm": 67, "550 nm": 67, "633 nm": 69, "650 nm": 70}, "permittivity_at_633_nm": {"ε1": -14, "ε2": 30}, "interband_ε2": {"0.5 eV": 138, "0.75 eV": 95, "1 eV": 65, "1.25 eV": 51, "1.5 eV": 40, "2 eV": 29, "3 eV": 19, "5 eV": 6.6}, "plasmonic_quality_−ε1/ε2_at_633_nm": 0.47, "colour_CIELAB": {"L*": 86, "a*": 2, "b*": 0, "C*": 2}, "sunlight_absorbed_by_an_opaque_piece_percent": 28, "daylight_through_a_10_nm_film_percent": 14, "width_of_hyperbolic_range_eV": 0.0, "absorption_of_a_small_sphere_in_water_um2_per_um3": {"400 to 700 nm": 9.6, "700 to 1350 nm": 2.7}, "mean_interband_ε2_from_800_to_2500_nm": 73}, "structure": {"cell": {"a": 5.189, "b": 12.604, "c": 7.042, "beta": 110.63}, "sites": [["Y", "2a", 0, 0, 0], ["Ru", "2d", 0, 0.5, 0.5], ["Al", "2c", 0, 0, 0.5], ["Al", "4e", 0.25, 0.25, 0], ["Al", "8j", 0.1077, 0.3916, 0.225], ["Al", "8j", 0.1869, 0.1736, 0.3591]], "relaxed_in": "r²SCAN", "starting_structure": "a calculated one from the Alexandria database"}, "ground_state": {"method": "r²SCAN", "program": "dft", "energy_above_hull_meV_per_atom": 62, "magnetic_order": "none"}, "notes_on_the_results": {"notes": ["The free electrons' plasma energy is 5.06 eV (5.8 at 36° from c, 5.2 at 15° from a and 4.1 along b). The plasmon is given for light polarised in the direction in which the crystal conducts best. With the transitions between bands, the lowest plasmon lies at 16.26 eV, where that polarisation's ε₁ rises through zero and ε₂, with the free electrons' part, is 0.17.", "For light polarised in the direction in which the crystal conducts best, the ε₂ of the transitions between bands is already over 1 at 0.3 eV, the lowest energy that is looked at, so no onset is given. A clear window, in which it stays under 1 just above the plasmon, is looked for only where the plasmon lies under 5 eV.", "At 633 nm, depending on the polarisation, the reflectance runs from 67 to 72%, a contrast of 5 points.", "The absorption of a small sphere of it in water has no strong, clear peak between 0.5 and 5 eV, but rises to 55 μm² per μm³ by 5 eV. The sphere's plasmon needs ε₁ near −3.5 and a small ε₂."]}, "run_times": {"this_property": ["r²SCAN single point with independent-particle optics (13 atoms, 324 k-points, 108 bands, k·p interpolation between the k-points): 62 s on 16 vCPUs (AMD EPYC)."]}}